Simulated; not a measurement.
{"formula": "Cs2CoSe2", "space_group": "Ibam", "property": "phonon spectrum", "method": {"name": "harmonic phonons by finite displacements in r²SCAN+rVV10", "program": "Our DFT code for the forces and phonopy 4.13 for the interpolation, with our own scripts for the force constants and sums", "known_error": "In our tests of r²SCAN, 11 of 136 crystals with a measured structure had an imaginary mode, and in 7 crystals whose lowest mode was at 20i to 73i cm⁻¹, VASP's lay within 9 cm⁻¹ of it."}, "notes": ["The force constants are from frozen waves at 5 distinct wavevectors, on a superlattice that is at least 13 Å across.", "The LO–TO splitting is from Born charges and ε∞ found by perturbation theory in our DFT code with PBEsol+U, on the crystal as relaxed in PBEsol+U, with a U of 3.32 eV on Co, so the longitudinal modes and the highest frequency are less sure than the rest.", "The optical frequencies at Γ are without the shift of the longitudinal modes.", "The zone's boundary is listed only where a wave doubles the cell.", "The dispersion's lines are in the reciprocal axes of the conventional cell, and run from Γ up to the wave that doubles the primitive cell. A point with * is interpolated, which is least sure for the lowest branches, and can make a real mode imaginary. At ζ = 0 the longitudinal modes have their shift for that direction.", "A negative frequency is an imaginary one.", "Wavevectors q are in the reciprocal axes of the conventional cell. After ≡ comes the shortest equivalent one.", "The remaining notes are on the crystal's structure and ground state.", "Without a U, the gap in r²SCAN+rVV10 of a compound with moments on an open d shell can be several times too narrow.", "r²SCAN+rVV10 can choose the wrong magnetic order, or give one to a crystal that really has none."], "values": {"has_imaginary_modes": null, "highest_frequency_cm-1": 239, "optical_frequencies_at_gamma_cm-1": [45, 46, 49, 51, 55, 58, 65, 66, 69, 69, 75, 83, 86, 92, 92, 99, 101, 101, 117, 159, 176, 183, 185, 208, 210, 215, 233], "highest_longitudinal_frequency_at_gamma_cm-1": 239, "frequencies_at_zone_boundary_cm-1": {"q = (0, 0, 1) ≡ (0, 1, 0)": [-3, 8, 16, 42, 44, 46, 57, 58, 59, 61, 70, 74, 78, 79, 85, 86, 91, 91, 98, 99, 101, 116, 159, 178, 183, 185, 211, 212, 226, 233], "q = (1/2, 1/2, 0)": [28, 30, 36, 41, 47, 48, 49, 51, 57, 60, 65, 67, 77, 83, 85, 89, 91, 93, 99, 100, 101, 118, 159, 178, 183, 185, 210, 212, 219, 236], "q = (0, 1/2, 1/2)": [38, 38, 41, 41, 48, 48, 51, 51, 58, 58, 70, 70, 79, 79, 82, 82, 87, 87, 92, 92, 114, 114, 169, 169, 188, 188, 211, 211, 231, 231], "q = (1/2, 0, 1/2)": [38, 38, 44, 44, 48, 48, 54, 54, 61, 61, 64, 64, 75, 75, 82, 82, 88, 88, 95, 95, 115, 115, 170, 170, 188, 188, 212, 212, 228, 228]}, "dispersion_cm-1": {"(ζ, 0, 0)": {"ζ = 0": [0, 0, 0, 45, 47, 49, 51, 55, 58, 65, 66, 69, 69, 75, 86, 92, 92, 98, 99, 101, 105, 117, 159, 176, 183, 185, 210, 215, 219, 233], "ζ = 1/2*": [24, 28, 38, 44, 45, 48, 49, 51, 55, 64, 65, 68, 73, 83, 88, 89, 92, 92, 99, 99, 101, 117, 159, 178, 183, 185, 210, 215, 217, 236], "ζ = 1": [-3, 8, 16, 42, 44, 46, 57, 58, 59, 61, 70, 74, 78, 79, 85, 86, 91, 91, 98, 99, 101, 116, 159, 178, 183, 185, 211, 212, 226, 233]}, "(0, ζ, 0)": {"ζ = 0": [0, 0, 0, 45, 46, 49, 51, 58, 58, 65, 66, 69, 69, 75, 83, 87, 92, 99, 101, 101, 106, 117, 159, 176, 183, 185, 208, 210, 226, 233], "ζ = 1/2*": [-2, 7, 29, 34, 46, 48, 49, 61, 61, 62, 68, 69, 73, 77, 85, 86, 90, 99, 100, 101, 101, 116, 159, 177, 183, 185, 210, 211, 226, 233], "ζ = 5/6*": [-3, 8, 18, 43, 44, 46, 53, 57, 61, 61, 70, 73, 78, 78, 85, 86, 89, 94, 98, 99, 101, 116, 159, 177, 183, 185, 211, 211, 226, 233], "ζ = 1": [-3, 8, 16, 42, 44, 46, 57, 58, 59, 61, 70, 74, 78, 79, 85, 86, 91, 91, 98, 99, 101, 116, 159, 178, 183, 185, 211, 212, 226, 233]}, "(0, 0, ζ)": {"ζ = 0": [0, 0, 0, 45, 46, 49, 51, 55, 58, 65, 66, 69, 69, 83, 83, 86, 92, 92, 99, 101, 101, 117, 159, 176, 183, 185, 208, 215, 233, 238], "ζ = 1/2*": [30, 37, 41, 45, 45, 49, 52, 55, 58, 61, 69, 70, 73, 78, 83, 84, 87, 87, 91, 93, 112, 115, 169, 170, 188, 188, 210, 212, 228, 234], "ζ = 1": [-3, 8, 16, 42, 44, 46, 57, 58, 59, 61, 70, 74, 78, 79, 85, 86, 91, 91, 98, 99, 101, 116, 159, 178, 183, 185, 211, 212, 226, 233]}}, "density_of_states": {"bin_width_cm-1": 20, "percent_of_modes": [1, 7, 21, 16, 18, 9, 0, 1, 6, 7, 7, 6], "percent_imaginary": "<0.1"}, "mean_frequency_cm-1": null, "zero_point_energy_meV_per_atom": null, "vibrational_entropy_J_per_K_mol_atoms": null, "isochoric_heat_capacity_J_per_K_mol_atoms": null}, "structure": {"cell": {"a": 7.385, "b": 14.222, "c": 6.523}, "sites": [["Cs", "8j", 0.1642, 0.3513, 0], ["Co", "4a", 0, 0, 0.25], ["Se", "8j", 0.1698, 0.0936, 0]], "relaxed_in": "r²SCAN+rVV10", "starting_structure": "a calculated one from the Materials Project"}, "ground_state": {"method": "r²SCAN+rVV10", "program": "our DFT code", "energy_above_hull_meV_per_atom": 0, "magnetic_order": "antiferromagnetic"}, "notes_on_the_results": {"notes": ["It isn't settled whether any mode is imaginary. The lowest calculated mode is 3i cm⁻¹ at the zone-boundary point q = (0, 0, 1) ≡ (0, 1, 0). That mode's stiffness is within the calculation's noise of zero. It has 51% of its kinetic energy on Cs, 35% on Se and 13% on Co, and moves the atoms mostly along c.", "The sums over the modes don't count as values, since they need every mode to be real, which is in doubt. The sums over the zone give a mean frequency of 103 cm⁻¹, a zero-point energy of 19.2 meV per atom, and at 298 K an entropy of 47.3 and a heat capacity of 24.3 J/(K·mol of atoms). The lowest gap in the spectrum runs from 118 to 159 cm⁻¹.", "The forces are those of its calculated antiferromagnetic order at 0 K."]}, "run_times": {"this_property": ["Our DFT code, r²SCAN+rVV10 single point, 42 runs (spin-polarised): from 25 s (20 atoms, 64 k-points) to 2.2 min (40 atoms, 32 k-points) on 16 vCPUs (AMD EPYC), summing to 62 min.", "Our DFT code, PBEsol+U single point, 4 runs (20 atoms, spin-polarised): from 15 s (8 k-points, light settings) to 22 s (18 k-points) on 4 vCPUs (AMD EPYC), summing to 75 s.", "Our DFT code, PBEsol+U single point (20 atoms, 64 k-points, spin-polarised): 17 s on 16 vCPUs (AMD EPYC).", "Our DFT code, PBEsol+U search for the lowest filling of the orbitals, 2 runs (20 atoms, 4 k-points, spin-polarised, light settings): 20 to 50 s each on 4 vCPUs (AMD EPYC).", "Our DFT code, PBEsol+U relaxation (20 atoms, 18 k-points, spin-polarised, 5 steps): 15 s on 16 vCPUs (AMD EPYC).", "Our DFT code, PBEsol+U single point with band energies, 3 runs (20 atoms, 64 k-points, spin-polarised): from 21 s (bands at 10 k-points) to 45 s (bands at 36 k-points) on 16 vCPUs (AMD EPYC), summing to 96 s.", "Our DFT code, PBEsol+U DFPT permittivity and Born charges with their ground state (20 atoms, 24 k-points, further k-points of its own for the field's response, spin-polarised): 3.0 min on 16 vCPUs (AMD EPYC).", "phonopy, phonon spectrum and thermal properties from given force constants (10 atoms): 2 s on 4 vCPUs (AMD EPYC).", "phonopy, phonon density of states from given force constants (10 atoms): 2 s on 4 vCPUs (AMD EPYC).", "phonopy, phonon dispersion from given force constants (10 atoms): 1 s on 4 vCPUs (AMD EPYC).", "Together these used 18 vCPU-hours."]}}